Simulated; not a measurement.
{"property": "XPS core-level shifts at a defect", "host": "hafnon, HfSiO₄", "formula": "HfSiO4", "space_group": "I4_1/amd", "defect": "Al on a site of Si next to an interstitial H", "symbol": "Al_Si–H_i(0)", "charge": 0, "series": ["Core-level shifts of Al in hafnon, HfSiO₄", "Core-level shifts of the host's atoms around a guest on a site of Si next to an interstitial H in hafnon, HfSiO₄"], "method": "Every value is calculated by DFT, and not measured, in the plane-wave PAW program VASP 6.6.1. The cell has 180 sites, on a lattice from r²SCAN in our DFT code, with one mean-value k-point, a cutoff of 410 eV and the PAW files Al_GW, H, Hf_sv_GW, O and Si_GW. The start is the lowest state of this charge in an earlier search of many sites, shapes and spins, in r²SCAN and HSE06. Its relaxation is in the meta-GGA r²SCAN, as a closed shell. That state's bonds, charges and core levels are used to choose at most three atoms, within 5.5 Å of the defect. On that structure, r²SCAN, the screened hybrid HSE06 and the GGA PBEsol give each one's binding energy as the difference of two total energies (ΔSCF), without and with a whole core hole. Its electron leaves the cell, the valence electrons relax, and the atoms and the other core electrons are held. The hole has no spin, and there is no spin–orbit coupling. Such an energy holds a constant of the PAW file, so only its shift is given, from a reference in the same supercell. Our own code aligns each cell with the perfect one by its far atoms' core levels, and takes out the potential of a charged defect's images, as Kumagai and Oba's point charges (Phys. Rev. B 89, 195205) in the crystal's calculated static permittivity. Bader charges are from critic2, with the smooth valence density summed in the whole density's basins, so they can differ from all-electron ones. The warm-ups start from neutral atoms' density, which in a charged cell draws a harmless warning from VASP's mixer (BRMIX).", "definitions": "A positive shift is to a higher binding energy. It's that between two peaks of one sample, with one Fermi level, in the limit of few defects. A defect that moves the Fermi level also moves all the peaks together, which isn't counted. A charged defect's own potential is counted, with no screening by free carriers or by a nearby defect of the other sign. The initial-state part is from the Kohn–Sham core level in the ground state, and the screening part is the rest, which is negative where the electrons screen the hole better than at the reference. The final state is the one that an SCF with a closed shell reached, and there are no satellites, widths or intensities. Few atoms lie beside a dilute defect, so a shift doesn't show that its peak could be seen. A small v is a vacancy.", "lab_check": "This method missed its lab check, whose mark was a mean miss of 25%. On 36 shifts of a host's atom with one or two known bonds changed, r²SCAN's mean miss was 0.63 eV, or 56% of the measured shifts' mean size (59% in HSE06 and 52% in PBEsol). Of the 34 that were measured at 0.3 eV or more, it gave 33 the right sign and 1 almost no shift, but it gave the smaller shift of Si–H in silicon the wrong sign. All are lines of O, C, Si, Ge or As, so no metal's line was checked, and none was measured at a lone defect in a bulk crystal. They are of the same bond at a surface, at an interface or in a film, where its strain, screening and charge differ. Our shift was too large in 13 of the 14 where our defect was charged (mostly O–H), and too small in 15 of the 22 where it was neutral. On 6 shifts between two forms of a guest, mostly in heavily doped or implanted samples, r²SCAN's mean miss was 2.55 eV (89%), with every sign right. Most of that miss is from two shifts in SiO₂ between forms of opposite charge, which it made about 2.5 times too large.", "known_error": "In our tests in r²SCAN, a cell about twice as large moved 35 shifts at 16 charged defects by a mean 0.02 eV (1.5% of their mean size) and at most 0.08, and 12 shifts at 6 neutral ones by a mean 0.04 eV (6%) and at most 0.15, at a deep defect in silicon. A cutoff of 600 eV with harder PAW files for the light elements moved 20 shifts by a mean 0.01 eV (0.7%). Like atoms' core levels in the perfect cells differ by up to 0.04 eV, and mostly by under 0.01, so a shift of under 0.1 eV means little. Searching 61 defects again, with three times the random moves, found a lower state at 7 of their 183 stable charges (4%).", "notes": ["H has no core level.", "In our tests on a few gas molecules, the frozen core of this PAW file for Al put two Al 2p shifts a mean 0.15 eV (12%) off all-electron ΔSCF's in PySCF."], "lines": [{"line": "Al 2p", "atom": "Al2", "which": "the defect's own Al", "neighbours_in_r²SCAN": "4 O at 1.70 to 1.80 Å", "Bader_charge_in_r²SCAN_e": 2.46, "against": "the line of Al_Si(-1) in the same crystal", "shift_eV": {"r²SCAN": 0.85, "HSE06": 0.87, "PBEsol": 0.81}, "agreement_between_methods": "The three methods agree on the sign. They span 0.06 eV, or 7% of their mean size.", "parts_in_r²SCAN_eV": {"initial_state": 0.81, "screening": 0.04}, "alignment_and_images_included_in_r²SCAN_eV": 0.29, "reference_sites_in_r²SCAN": [{"neighbours": "4 O at 1.72 Å", "Bader_charge_e": 2.46}]}, {"line": "O 1s", "atom": "O3", "which": "an O that is bonded to H, and is on or near a site of its own, 1.0 Å from the nearest part of the defect", "neighbours_in_r²SCAN": "1 H at 0.99 Å, 1 Al at 1.80 Å and 2 Hf at 2.20 to 2.40 Å", "Bader_charge_in_r²SCAN_e": -1.43, "against": "the line of O in the perfect crystal", "shift_eV": {"r²SCAN": 1.73, "HSE06": 1.75, "PBEsol": 1.6}, "agreement_between_methods": "The three methods agree on the sign. They span 0.15 eV, or 9% of their mean size.", "parts_in_r²SCAN_eV": {"initial_state": 1.28, "screening": 0.45}, "alignment_and_images_included_in_r²SCAN_eV": 0.01, "reference_sites_in_r²SCAN": [{"neighbours": "1 Si at 1.62 Å and 2 Hf at 2.12 to 2.26 Å", "Bader_charge_e": -1.48}]}, {"line": "O 1s", "atom": "O6", "which": "of the O at and around the defect, the one with the largest negative initial-state shift, which is on or near a site of its own, 1.7 Å from the nearest part of the defect", "neighbours_in_r²SCAN": "1 Al at 1.71 Å and 2 Hf at 2.03 to 2.19 Å", "Bader_charge_in_r²SCAN_e": -1.43, "against": "the line of O in the perfect crystal", "shift_eV": {"r²SCAN": -0.85, "HSE06": -0.86, "PBEsol": -0.8}, "agreement_between_methods": "The three methods agree on the sign. They span 0.06 eV, or 7% of their mean size.", "parts_in_r²SCAN_eV": {"initial_state": -0.74, "screening": -0.11}, "alignment_and_images_included_in_r²SCAN_eV": 0.01, "reference_sites_in_r²SCAN": [{"neighbours": "1 Si at 1.62 Å and 2 Hf at 2.12 to 2.26 Å", "Bader_charge_e": -1.48}]}], "structure_in_r²SCAN": {"shape": "One H lies between the sites, with 1 O at 0.99 Å. One Al lies on a 4-fold site of Si, with 4 O at 1.70 to 1.80 Å and 1 H at 2.21 Å. Those two atoms are 2.21 Å apart.", "largest_force_eV_per_Å": 0.03, "triplet_above_the_closed_shell_at_this_structure_and_k_point_eV": 6.09, "nearest_and_most_shifted_atoms": {"columns": "atom, x, y and z (Å from the defect's middle), Bader charge (e), and initial-state shift (eV; Al 2p, Hf 4f, O 1s and Si 2p) from its own site in the perfect crystal, or for one of the defect's own atoms from its reference", "rows": ["H1 -0.740 0.643 0.506 +0.66 –", "Al2 0.740 -0.643 -0.505 +2.46 +0.81", "O3 -0.651 -0.336 0.598 -1.43 +1.28", "O4 0.607 -1.902 -1.637 -1.43 -0.71", "O5 1.870 -0.655 0.769 -1.43 -0.57", "O6 0.679 0.627 -1.652 -1.43 -0.74", "O7 -0.603 2.533 -0.009 -1.50 +0.23", "O8 0.644 1.459 2.136 -1.48 +0.09", "O9 -2.692 1.430 1.456 -1.49 +0.07", "O10 -2.717 0.593 -0.865 -1.48 +0.03", "Hf11 -2.780 -0.654 1.060 +2.72 +0.13", "Si12 0.640 2.668 1.042 +3.18 +0.09", "Hf13 0.679 -0.617 2.579 +2.73 +0.02", "O14 -1.456 -0.641 2.927 -1.49 -0.04", "Hf15 0.616 -0.632 -3.442 +2.73 -0.23", "Hf16 -2.697 2.670 -0.464 +2.73 +0.06", "Hf17 0.617 -3.906 -1.986 +2.73 -0.26", "O18 -4.790 -0.626 0.630 -1.47 +0.23"]}, "references": {"Al_Si(-1)": "One Al lies on a 4-fold site of Si, with 4 O at 1.72 Å."}, "primitive_cell_Å": ["3.2906 3.2906 2.9854", "-3.2906 -3.2906 2.9854", "3.2906 -3.2906 -2.9854"], "supercell_matrix": [[3, 1, 1], [-1, 0, 2], [-2, -3, -2]], "nearest_image_Å": 13.7}, "run_times": ["r²SCAN relaxation in VASP, with core levels and a triplet's single point, 2 runs (180 to 181 atoms): 1,183 to 1,687 s each on 16 vCPUs (AMD EPYC, Intel Xeon).", "r²SCAN relaxation of the perfect cell in VASP, with core levels (180 atoms): 632 s on 16 vCPUs (AMD EPYC).", "r²SCAN single point in VASP, and its Bader charges in critic2, 3 runs (180 to 181 atoms): 274 to 461 s each on 16 vCPUs (AMD EPYC, Intel Xeon).", "r²SCAN single points without a core hole and with each, in VASP, from a semilocal warm-up, 3 runs (180 to 181 atoms): 966 to 1,416 s each on 16 vCPUs (AMD EPYC).", "HSE06 single point without a core hole, in VASP, from a semilocal warm-up, 3 runs (180 to 181 atoms): 1,890 to 2,858 s each on 16 vCPUs (AMD EPYC).", "HSE06 single point with a core hole, in VASP, from a semilocal warm-up, 5 runs (180 to 181 atoms): 1,685 to 3,562 s each on 16 vCPUs (AMD EPYC, Intel Xeon).", "PBEsol single points without a core hole and with each, in VASP, from a semilocal warm-up, 3 runs (180 to 181 atoms): 502 to 657 s each on 16 vCPUs (AMD EPYC).", "PBEsol single point without a core hole, in VASP, from a semilocal warm-up (180 atoms): 259 s on 16 vCPUs (AMD EPYC)."]}